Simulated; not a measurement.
{"formula": "ZnC", "space_group": "P6_3/mmc", "property": "optical response and colour of a metal", "method": {"name": "r²SCAN+rVV10", "program": "dft", "known_error": "In our tests on 21 metals, its reflectance near 633 nm missed the measured one by 4 percentage points in the median, but by 19 to 28 in copper, TiN and AuAl₂, and in an earlier test by 38 in VN."}, "notes": ["The spectrum is that of independent particles, without local fields or spin–orbit coupling. The free electrons' damping isn't calculated, but taken as 0.1 eV. The transitions between bands are smeared by 0.1 eV, and their lifetimes, which would smooth peaks and dips, are left out.", "A reflectance is a flat surface's at normal incidence, and the colour is that of its mirror reflection in daylight. They and ε are means over polarisations. The film is free-standing and has that mean ε, and the sunlight is AM1.5G. The sphere is far smaller than the wavelength, and a value for a range is a mean over photon energy. The dip is the lowest clear local minimum from 390 to 750 nm, and its place is only rough.", "Local fields would change ε most for light polarised perpendicular to its layers.", "The lowest plasmon is taken as the first energy at which ε₁ rises through zero with an ε₂ under 2, or under 5 if that zero is sharp. The strongest peak of energy loss can lie far higher."], "values": {"unscreened_plasma_energy_of_free_electrons_eV": 6.06, "least_unscreened_plasma_energy_over_polarisations_eV": 1.16, "polarisation_of_plasmon_and_onset": "across c", "lowest_plasmon_eV": 2.19, "interband_onset_eV": 0.38, "width_of_clear_window_above_plasmon_eV": 0.0, "reflectance_percent": {"450 nm": 40, "550 nm": 20, "633 nm": 48, "650 nm": 50}, "permittivity_at_633_nm": {"ε1": -1.7, "ε2": 6.4}, "dip_in_reflectance": {"wavelength_nm": 550, "reflectance_percent": 20}, "interband_ε2": {"0.5 eV": 12, "0.75 eV": 14, "1 eV": 5.8, "1.25 eV": 4.6, "1.5 eV": 4.0, "2 eV": 5.5, "3 eV": 11, "5 eV": 6.3}, "plasmonic_quality_−ε1/ε2_at_633_nm": 0.26, "colour_CIELAB": {"L*": 61, "a*": 25, "b*": -13, "C*": 28}, "sunlight_absorbed_by_an_opaque_piece_percent": 47, "daylight_through_a_10_nm_film_percent": 62, "width_of_hyperbolic_range_eV": 1.42, "absorption_of_a_small_sphere_in_water_um2_per_um3": {"400 to 700 nm": 16, "700 to 1350 nm": 3.7}, "mean_interband_ε2_from_800_to_2500_nm": 9.5}, "structure": {"cell": {"a": 2.474, "c": 19.844}, "sites": [["Zn", "4f", "1/3", "2/3", 0.567], ["C", "2b", 0, 0, 0.25], ["C", "2c", "1/3", "2/3", 0.25]], "relaxed_in": "r²SCAN+rVV10", "starting_structure": "a calculated one from the Alexandria database"}, "ground_state": {"method": "r²SCAN+rVV10", "program": "dft", "energy_above_hull_meV_per_atom": 90, "magnetic_order": "none"}, "notes_on_the_results": {"notes": ["The free electrons' plasma energy is 6.06 eV (7.4 across c and 1.2 along c). The plasmon is given for light polarised across c, where the crystal conducts best. With the transitions between bands, the lowest plasmon lies at 2.19 eV, where that polarisation's ε₁ rises through zero and ε₂, with the free electrons' part, is 4.3. With such a loss a zero counts only if its width is under a fifth of its energy, and this one's width is 0.27 eV, which depends on the assumed damping. By axis, the lowest plasmons are: 2.19 eV across c and none under 8 eV (a zero at 0.40 eV is too damped) along c.", "Up to 8 eV, the mean ε₂ of the transitions between bands has 5 peaks, of which the lowest in energy and the most prominent are 26 at 0.6 eV, 13 at 2.9 eV, 15 at 4.0 eV and 11 at 5.3 eV. For light polarised across c, the ε₂ of the transitions between bands first reaches 1 at 0.38 eV. It is over 1 at the plasmon, so no clear window, in which it would stay under 1, opens there.", "At 633 nm, by axis, ε is −4.9 + 6.1i across c and 4.8 + 7.1i along c. Depending on the polarisation, it reflects 57% across c and 30% along c, a contrast of 27 points.", "Between 0.5 and 5 eV, a small sphere of it in water absorbs with its most prominent peak at 2.09 eV, where its cross-section for each volume is 34 μm² per μm³ and ε is −2.8 + 5.0i for the polarisation that absorbs most. By 5 eV that cross-section has risen further, to 78. The sphere's plasmon needs ε₁ near −3.5 and a small ε₂.", "From 0.45 eV to 1.87 eV the crystal is hyperbolic: ε₁ is negative for one polarisation and positive for another, and in both larger in size than ε₂. The loss matters least at 0.92 eV, where ε is −60 + 17i across c and 6.6 + 0.79i along c. Its lower end is set by the positive ε₁, and just beyond it ε is 1.5 + 1.6i along c. Its upper end is set by the negative ε₁, and just beyond it ε is −6.0 + 6.0i across c. The next widest such range is from 4.57 to 5.05 eV."]}, "run_times": {"this_property": ["r²SCAN+rVV10 single point with independent-particle optics (8 atoms, 867 k-points, 68 bands, k·p interpolation between the k-points): 2.0 min on 4 vCPUs (Intel Xeon)."]}}